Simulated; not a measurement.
{"formula": "Sc2CuSe", "space_group": "Cmcm", "property": "optical response and colour of a metal", "method": {"name": "r²SCAN", "program": "dft", "known_error": "In our tests on 21 metals, its reflectance near 633 nm missed the measured one by 4 percentage points in the median, but by 19 to 28 in copper, TiN and AuAl₂, and in an earlier test by 38 in VN."}, "notes": ["The spectrum is that of independent particles, without local fields or spin–orbit coupling. The free electrons' damping isn't calculated, but taken as 0.1 eV. The transitions between bands are smeared by 0.1 eV, and their lifetimes, which would smooth peaks and dips, are left out.", "A reflectance is a flat surface's at normal incidence, and the colour is that of its mirror reflection in daylight. They and ε are means over polarisations. The film is free-standing and has that mean ε, and the sunlight is AM1.5G. The sphere is far smaller than the wavelength, and a value for a range is a mean over photon energy. The dip is the lowest clear local minimum from 390 to 750 nm, and its place is only rough.", "r²SCAN puts the filled d bands of Cu too high, so any transitions from them begin too low, in a true metal by some tenths of an eV.", "The lowest plasmon is taken as the first energy at which ε₁ rises through zero with an ε₂ under 2, or under 5 if that zero is sharp. The strongest peak of energy loss can lie far higher. Over 8 eV ε₁ often grazes zero, so the plasmon can be many eV wide, and another zero could have counted. Its energy hasn't been tested against measurement."], "structure": {"cell": {"a": 3.73, "b": 21.272, "c": 3.852}, "sites": [["Sc", "4c", 0, 0.0648, 0.25], ["Sc", "4c", 0, 0.3253, 0.25], ["Cu", "4c", 0, 0.4602, 0.25], ["Se", "4c", 0, 0.1929, 0.25]], "relaxed_in": "r²SCAN", "starting_structure": "a calculated one from the Alexandria database"}, "values": {"unscreened_plasma_energy_of_free_electrons_eV": 3.11, "least_unscreened_plasma_energy_over_polarisations_eV": 1.83, "polarisation_of_plasmon_and_onset": "along a", "lowest_plasmon_eV": 15.95, "interband_onset_eV": null, "reflectance_percent": {"450 nm": 31, "550 nm": 34, "633 nm": 45, "650 nm": 47}, "permittivity_at_633_nm": {"ε1": -1.7, "ε2": 7.7}, "dip_in_reflectance": {"wavelength_nm": 420, "reflectance_percent": 28}, "interband_ε2": {"0.5 eV": 65, "0.75 eV": 34, "1 eV": 27, "1.25 eV": 20, "1.5 eV": 12, "2 eV": 7.3, "3 eV": 6.6, "5 eV": 6.7}, "plasmonic_quality_−ε1/ε2_at_633_nm": 0.22, "colour_CIELAB": {"L*": 66, "a*": 8, "b*": 6, "C*": 10}, "sunlight_absorbed_by_an_opaque_piece_percent": 49, "daylight_through_a_10_nm_film_percent": 52, "width_of_hyperbolic_range_eV": 0.0, "absorption_of_a_small_sphere_in_water_um2_per_um3": {"400 to 700 nm": 24, "700 to 1350 nm": 9.0}, "mean_interband_ε2_from_800_to_2500_nm": 29}, "ground_state": {"method": "r²SCAN", "program": "dft", "energy_above_hull_meV_per_atom": 18, "magnetic_order": "none"}, "notes_on_the_results": {"notes": ["The free electrons' plasma energy is 3.11 eV (3.9 along a, 1.8 along b and 3.2 along c). The plasmon is given for light polarised along a, where the crystal conducts best. That polarisation's ε₁ first rises through zero at 2.24 eV, but with an ε₂ of 5.2 that is too damped to count as a plasmon. The lowest zero that is sharp, or has little loss, is the plasmon at 15.95 eV.", "Up to 8 eV, the mean ε₂ of the transitions between bands has local peaks of 9.1 at 3.8 eV and 7.5 at 6.6 eV. For light polarised along a, the ε₂ of the transitions between bands is already over 1 at 0.3 eV, the lowest energy that is looked at, so no onset is given. A clear window, in which it stays under 1 just above the plasmon, is looked for only where the plasmon lies under 5 eV.", "At 633 nm, by axis, ε is −3.3 + 6.0i along a, −0.68 + 11i along b and −1.2 + 5.8i along c. Depending on the polarisation, it reflects 49% along a, 46% along b and 38% along c, a contrast of 11 points.", "Between 0.5 and 5 eV, a small sphere of it in water absorbs with its most prominent peak at 2.00 eV, where its cross-section for each volume is 28 μm² per μm³ and ε is −2.8 + 5.8i for the polarisation that absorbs most. By 5 eV that cross-section has risen further, to 53. The sphere's plasmon needs ε₁ near −3.5 and a small ε₂.", "From 6.49 eV to 7.42 eV, ε₁ is negative for one polarisation and positive for another, and that is the widest of several such stretches. But to count as hyperbolic it has to be larger in size than ε₂ in both, and no such range is 0.05 eV wide. Within that stretch it comes nearest at 6.73 eV, where ε is −1.5 + 6.9i along a, 1.6 + 7.2i along b and −1.6 + 7.4i along c."]}, "run_times": {"this_property": ["r²SCAN single point with independent-particle optics (8 atoms, 495 k-points, 125 bands, k·p interpolation between the k-points): 1.8 min on 4 vCPUs (AMD EPYC)."]}}